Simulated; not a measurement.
{"formula": "FeOF", "space_group": "Pmn2_1", "property": "electric field gradients and quadrupole couplings", "method": {"name": "r²SCAN+U (U = 2.5 eV on Fe)", "program": "dft", "known_error": "In our tests on 74 crystals, none a known magnet or with a U, 83 quadrupole couplings lay typically 10% from the measured ones, but small ones can be far off, and in four salts with nearly degenerate d orbitals Fe's Mössbauer splittings were mostly 1.6 to 3 times too large."}, "notes": ["The gradients are for atoms at rest. Vzz is the tensor's principal value of largest size. A coupling is the size of eQVzz/h, for the isotope's tabulated quadrupole moment Q (Stone, IAEA, INDC(NDS)-0833, 2021).", "The gradients are those of the magnetic state, whose order, uneven filling of the orbitals or slight distortion can give a site a gradient or an asymmetry that the structure's symmetry forbids. Where it makes a site's atoms differ, the largest is given. An NQR line leaves out the hyperfine field of that order, which would split it.", "The remaining notes are on the crystal's structure and ground state.", "A non-collinear magnetic order, of which none was calculated, may be lower.", "In our tests on oxides, the gap in r²SCAN with a U missed measured ones by 0.5 eV on average, and was about as often too wide as too narrow.", "r²SCAN+U can choose the wrong magnetic order, or give one to a crystal that really has none."], "values": {"sites": {"Fe": {"Vzz_1e21_V_per_m2": 5.34, "asymmetry": 0.01}, "O": {"Vzz_1e21_V_per_m2": -5.63, "asymmetry": 0.42, "Vzz_axis": "at 90° to its shortest bond (to Fe)", "isotope": "17O", "quadrupole_coupling_size_MHz": 3.48, "highest_NQR_line_MHz": 1.01}, "F": {"Vzz_1e21_V_per_m2": -8.1, "asymmetry": 0.53}}}, "structure": {"cell": {"a": 3.044, "b": 4.641, "c": 4.695}, "sites": [["Fe", "2a", 0, 0.2078, 0], ["O", "2a", 0, 0.9474, 0.3061], ["F", "2a", 0, 0.5494, 0.7]], "relaxed_in": "r²SCAN+U (U = 2.5 eV on Fe)", "starting_structure": "a calculated one from the Materials Project"}, "ground_state": {"method": "r²SCAN+U", "program": "dft", "energy_above_hull_meV_per_atom": 7, "magnetic_order": "antiferromagnetic"}, "notes_on_the_results": {"notes": ["By Löwdin's projections, O's p orbital along the axis of Vzz holds 1.81 electrons, and the two across it 1.68 each on average. These counts move charge from anions to cations, so they compare only between sites with like neighbours, and to about 0.03 electron. In our tests an imbalance of under 0.2 electron followed the gradient poorly."]}, "run_times": {"this_property": ["r²SCAN+U single point with electric field gradients (6 atoms, 540 k-points, spin-polarised): 51 s on 4 vCPUs (AMD EPYC).", "r²SCAN+U single point (6 atoms, 540 k-points, spin-polarised): 45 s on 4 vCPUs (AMD EPYC).", "Together these used 6.4 vCPU-minutes."]}}